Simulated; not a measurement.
{"title": "Cl* + H* → HCl(g), at neighbouring atoms of two dimers in one row (Si–Cl and Si–H) on otherwise H-covered Si(001)-2×1, with one As atom as the first atom's partner in its dimer", "sort": "recombinative desorption", "process": "epitaxy on Si from the vapour, or its doping, pretreatment or contamination", "equation": "Cl* + H* → HCl(g)", "surface": "H-covered Si(001)-2×1, with one As atom as the first atom's partner in its dimer: rows of dimers, eight to a cell. Each dangling bond bears H, except on As and at the reacting site. The site is neighbouring atoms of two dimers in one row (Si and Si), of which the first bears Cl and the second H. In the equation, * marks a group on the surface.", "series": [{"series": "recombinative desorption, as a guest atom changes (reaction: Cl* + H* → HCl(g); crystal: Si; face: (001)-2×1; cover of the other sites: H; at neighbouring atoms of two dimers in one row (Si–Cl and Si–H))", "what_changes": "a guest atom", "here": "with one As atom as the first atom's partner in its dimer"}, {"series": "recombinative desorption, as the reaction changes (crystal: Si; face: (001)-2×1; cover of the other sites: H; site: neighbouring atoms of two dimers in one row; a guest atom: with one As atom as the first atom's partner in its dimer)", "what_changes": "the reaction", "here": "Cl* + H* → HCl(g), at neighbouring atoms of two dimers in one row (Si–Cl and Si–H)"}, {"series": "recombinative desorption, as the cover of the other sites changes (reaction: Cl* + H* → HCl(g); crystal: Si; face: (001)-2×1; a guest atom: with one As atom as the first atom's partner in its dimer; at neighbouring atoms of two dimers in one row (Si–Cl and Si–H))", "what_changes": "the cover of the other sites", "here": "H"}, {"series": "recombinative desorption, as the crystal changes (reaction: Cl* + H* → HCl(g); face: (001)-2×1; cover of the other sites: H; site: neighbouring atoms of two dimers in one row; a guest atom: with one As atom as the first atom's partner in its dimer)", "what_changes": "the crystal", "here": "Si, at neighbouring atoms of two dimers in one row (Si–Cl and Si–H)"}], "method": {"slab": "The slab has 7 atomic layers, and was built at the bulk's r²SCAN+rVV10 lattice constants. Its lowest two layers are held, as is the underside's ending of H. The top's reconstruction and cover were chosen, and weren't tested against others. For this record DFT relaxed all but the 64 held atoms of the slab's 159 (Si₁₁₁AsH₄₆Cl), in a periodic cell of 15.37 by 15.37 Å at 90° (2.36 nm²) that is 25 Å high.", "dft": "Plane-wave PAW DFT in our DFT code, with a cutoff of 510 eV (around which the plane waves fade out), the single k-point (0.25, 0.25), Gaussian smearing of 0.02 eV and a dipole correction. Each gas is one molecule in a box, at the same cutoff. Structures were converged on r²SCAN+rVV10's own forces, to 0.03 eV/Å unless a doubt says otherwise, by our optimiser, in which a learned potential only chooses the next point. Each energy is then a single point with a search for lower electronic states, magnetic ones included. The values in HSE06-D3(BJ), rev-vdW-DF2 and RPBE are such single points on r²SCAN+rVV10's structures, and not those methods' own minima or saddles. RPBE has no dispersion term, so can put a state that dispersion binds, as it does a large adsorbed molecule, far too high.", "search": "Paths were searched with the potential PET-MAD (PET-MAD-S 1.6, learned from r²SCAN without spin), with D3(BJ) added. From 1 choice of reacting atoms it relaxed 240 poses with the bonds half made, tried to climb from 1 of them to saddles, and drove the bonds from 30 other starts, and found 30 paths, repeats included. One of the lowest paths was then tried in DFT. A path, or another reaction altogether, may exist.", "zero_point_terms": "They are harmonic, from the vibrations of 10 atoms at and around the reacting bonds, with all the others held. Each is for r²SCAN+rVV10's own states, and needn't suit a method whose value is between others."}, "known_errors": ["This sort of step missed our check against measurements. Against 6 measured barriers to the desorption of H₂ from Si, Ge and diamond, and of HCl and HBr from Ge, with zero-point terms added and the lowest of our mechanisms for each, r²SCAN+rVV10 was off by 0.33 eV on average (15% of their mean size), and too high in 4. On the same structures the error was 0.34 eV (15%) in HSE06-D3(BJ), 0.43 eV (19%) in rev-vdW-DF2, 0.49 eV (21%) in RPBE. Of 8 differences over 0.3 eV between those cases, r²SCAN+rVV10 had the right sign in 8, and was off by 0.63 eV (39%) on average. Most of the references rest on desorption peaks with an assumed prefactor, and are uncertain by about 15%. The largest misses, on diamond, are each for one mechanism. ", "In 94 random steps of this kind, a second search with two to four times the tries found a path more than 0.1 eV lower, or one with no barrier, in 6, where barriers averaged 1.0 eV. Six slower ones hadn't ended, and neither search can find a mechanism that wasn't among its routes.", "On our structures, mostly of non-metals, VASP's single points repeated 133 of r²SCAN+rVV10's barriers to 0.008 eV on average (1% of their mean size), and 159 reaction energies to 0.012 eV (1%). A finer k-mesh moved such values by under 0.01 eV on average (under 1%), and by 0.17 eV at most.", "Energies are electronic ones, extrapolated to no smearing, with no zero-point, thermal or entropy terms and no spin–orbit coupling. They hold for this slab and coverage, and the slab's size wasn't varied for this case."], "reacting_bonds": {"where_the_product's_search_began": "the two groups join and leave", "bonds_to_form": ["Cl159–H158"], "bonds_to_break": ["Si15–H158"], "bonds_free_to_break_or_stay": ["Si11–Cl159"]}, "outcome": "No path for this step was found, so the barrier is unknown. One search ended thus: “It reacted in another way first.” The product is the lowest that a separate search with the potential found, relaxed by DFT.", "values": [{"quantity": "barrier", "definition": "No path was found.", "eV": null}, {"quantity": "reaction energy", "definition": "The energy of the products apart less that of the surface before the step. It's negative where the step releases energy. The surface after is the lowest of 3 relaxed forms.", "eV": {"r²SCAN+rVV10": 3.21, "HSE06-D3(BJ)": 3.2, "rev-vdW-DF2": 3.14, "RPBE": 2.78}, "agreement": "The slab's 3 methods with dispersion agree on the sign, and span 0.07 eV, or 2% of r²SCAN+rVV10's value. RPBE, without dispersion, has the same sign as r²SCAN+rVV10.", "zero_point_term_to_add_eV": {"r²SCAN+rVV10": -0.08}}], "states": {"about": "All of these are r²SCAN+rVV10's, unless a key names another method. An atom's number is its place in the cell, and a bonded neighbour is any atom within about 1.3 times the sum of the covalent radii, which at a saddle can be a mere contact. Energies count from the surface before the step, with any arriving gas far away. Stiff vibrations are the harmonic ones above 1300 cm⁻¹, of the atoms around the reacting bonds alone. Bader's charges are left out where their basins were doubtful, and on a slab with covalent bonds between like atoms, where their signs can mislead. Löwdin's are on another scale, and are too positive by the electrons that their orbitals miss, as their mean shows. Atoms' moments are Hirshfeld's. A slab's gap and edges are those of the whole thin slab at its k-points, surface states and underside included, so they aren't the material's own. Those points omit Γ, so they can overstate even the slab's gap, and serve only to compare states. Where a molecule has no bound empty level, its LUMO is a state of its box. The dipole is the whole cell's, and is positive where its positive end is on top.", "in_order": [{"state": "the surface before the step", "is": "a minimum", "energy_eV": 0.0, "lengths_Å": {"Cl159–H158": 3.86, "Si15–H158": 1.49, "Si11–Cl159": 2.08}, "stiff_vibrations_per_cm": [2160, 2168], "bonded_neighbours_Å": {"Si11": "Cl159 2.08, Si27 2.36, Si23 2.36, As12 2.46", "Si15": "H158 1.49, Si27 2.35, Si31 2.36, Si16 2.41", "H158": "Si15 1.49", "Cl159": "Si11 2.08"}, "loewdin_charges_e": {"Si11": 0.44, "Si15": 0.15, "H158": -0.04, "Cl159": -0.24, "mean of all atoms": 0.04}, "gap_eV": {"r²SCAN+rVV10": 1.95, "HSE06-D3(BJ)": 2.41}, "band_edges_from_the_vacuum_eV": {"r²SCAN+rVV10": {"highest_filled": -5.5, "lowest_empty": -3.55}, "HSE06-D3(BJ)": {"highest_filled": -5.76, "lowest_empty": -3.35}}, "dipole_e_Å": 0.02}, {"state": "the surface after the step", "is": "a minimum", "stiff_vibrations_per_cm": [2159], "bonded_neighbours_Å": {"Si11": "Si23 2.34, Si27 2.34, As12 2.45", "Si15": "Si27 2.34, Si31 2.34, Si16 2.40"}, "loewdin_charges_e": {"Si11": 0.1, "Si15": 0.02, "mean of all atoms": 0.04}, "moments_muB": {"cell": 0.0, "Si15": -0.57, "Si11": 0.57}, "gap_eV": {"r²SCAN+rVV10": 1.18, "HSE06-D3(BJ)": 1.48}, "band_edges_from_the_vacuum_eV": {"r²SCAN+rVV10": {"highest_filled": -5.09, "lowest_empty": -3.91}, "HSE06-D3(BJ)": {"highest_filled": -5.25, "lowest_empty": -3.77}}, "dipole_e_Å": 0.14}, {"state": "the leaving gas", "is": "a molecule of HCl", "lengths_Å": {"Cl159–H158": 1.28}, "stiff_vibrations_per_cm": [2975], "bonded_neighbours_Å": {"H158": "Cl159 1.28", "Cl159": "H158 1.28"}, "loewdin_charges_e": {"H158": 0.28, "Cl159": -0.19, "mean of all atoms": 0.05}, "homo_lumo_gap_eV": {"r²SCAN+rVV10": 7.77, "HSE06-D3(BJ)": 8.29}}]}, "structures": {"about": "Positions in Å of the reacting groups and the atoms that hold them, with the vacuum along +z. The slab is periodic in its plane, so two bonded atoms may be printed a cell apart. The minima and saddles are r²SCAN+rVV10's.", "the surface before the step": "Si11 8.48 7.69 14.92; As12 10.92 7.69 15.20; Si15 8.42 11.53 14.99; Si16 10.83 11.50 14.98; Si23 7.81 5.75 13.75; Si27 7.81 9.62 13.75; Si31 7.80 13.45 13.77; H158 7.87 11.51 16.38; Cl159 7.71 7.69 16.85", "the surface after the step": "Si11 8.50 7.68 14.89; As12 10.93 7.68 15.20; Si15 8.44 11.54 14.93; Si16 10.84 11.51 14.98; Si23 7.81 5.75 13.75; Si27 7.79 9.62 13.78; Si31 7.79 13.46 13.76"}, "run_times": ["relaxations with the learned potential PET-MAD and D3(BJ) (159 atoms): 27 s on 8 vCPUs (AMD EPYC).", "search for the step's paths with the learned potential PET-MAD and D3(BJ), 2 runs (159 atoms): 1,850 to 3,849 s each on 16 vCPUs (AMD EPYC).", "r²SCAN+rVV10 relaxation in our DFT code, with the learned potential PET-MAD choosing the steps, 4 runs (157 to 159 atoms): 43 to 315 s each on 16 vCPUs (AMD EPYC).", "r²SCAN+rVV10 single point in our DFT code, with a search for lower electronic states, 5 runs (157 to 159 atoms): 108 to 322 s each on 16 vCPUs (AMD EPYC).", "r²SCAN+rVV10 search for saddles and their ends in our DFT code, with the learned potential PET-MAD choosing the steps, 2 runs (159 atoms): 11,802 to 27,089 s each on 16 vCPUs (AMD EPYC).", "search for the lowest product with the learned potential PET-MAD and D3(BJ) (159 atoms): 133 s on 16 vCPUs (Intel Xeon).", "r²SCAN+rVV10 relaxation of a molecule in our DFT code, with the learned potential PET-MAD choosing the steps (2 atoms): 17 s on 8 vCPUs (AMD EPYC).", "r²SCAN+rVV10 single point of a molecule in our DFT code, with a search for lower electronic states (2 atoms): 24 s on 8 vCPUs (Intel Xeon).", "rev-vdW-DF2 single point of a molecule in our DFT code, with a search for lower electronic states (2 atoms): 22 s on 8 vCPUs (Intel Xeon).", "RPBE single point of a molecule in our DFT code, with a search for lower electronic states (2 atoms): 13 s on 8 vCPUs (Intel Xeon).", "HSE06-D3(BJ) single point of a molecule in our DFT code, with a search for lower electronic states (2 atoms): 27 s on 8 vCPUs (Intel Xeon).", "rev-vdW-DF2 single point in our DFT code, with a search for lower electronic states, 2 runs (157 to 159 atoms): 157 to 317 s each on 16 vCPUs (Intel Xeon).", "RPBE single point in our DFT code, with a search for lower electronic states, 2 runs (157 to 159 atoms): 73 to 142 s each on 16 vCPUs (AMD EPYC).", "HSE06-D3(BJ) single point in our DFT code, with a search for lower electronic states, 2 runs (157 to 159 atoms): 20 to 27 s each on one H200.", "r²SCAN+rVV10 force constants by finite differences in our DFT code, 2 runs (157 to 159 atoms): 994 to 2,285 s each on 16 vCPUs (AMD EPYC).", "r²SCAN+rVV10 force constants by finite differences in our DFT code (2 atoms): 50 s on 8 vCPUs (Intel Xeon)."]}